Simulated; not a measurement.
{"series": "Crystals of M(C5H6ClO2)3 (C5H6ClO2 is CC(=O)C(Cl)=C(C)[O-])", "what_changes": "the metal M, or the crystal's form", "about": "These values are gathered from the members' own records, and the series may have further members that aren't given here. A pair of members is compared in the methods that have both. The methods disagree on it if two put it in opposite orders, each by more than any stated margin, and it's otherwise too close to tell if one is within that margin. Signs are counted likewise. A percentage is null where the mean size is within the margin. Agreement between methods doesn't show that they're right.", "quantities": [{"quantity": "the static energy of sublimation, in kJ/mol", "methods_and_checks": ["Plane-wave PAW DFT in VASP 6.6.1, at 520 eV, without spin–orbit coupling. rev-vdW-DF2 relaxed the crystal, with its cell and in its starting symmetry unless a mode at Γ proved clearly unstable, and the free molecule. r²SCAN-D4, r²SCAN+rVV10 and, in all but the dearest crystals, PBE0-D4 are single points on those structures. The compound is taken to stay this crystal and to evaporate whole: melting, other crystal forms, the loss of a ligand and decomposition weren't calculated, so a value doesn't show that it can be sublimed. In a check against measurements, rev-vdW-DF2 met our marks for enthalpies and temperatures, but missed our mark for changes between like compounds. They're mostly halides, carbonyls, cyclopentadienyls and β-diketonates, with no amide or alkoxide. Some vibrations, single points and gases' shapes were redone after its first scores. On 69 measured crystals the enthalpy's mean error was 13% in rev-vdW-DF2, 13% in r²SCAN-D4, 19% in r²SCAN+rVV10 and 11% in PBE0-D4, with biases of +8%, +3%, +17% and +3%. Part of that is the measurements', as two of one compound differ by 13% on average, in the 39 that have several. In rev-vdW-DF2 the change between 92 like pairs was off by 14 kJ/mol (81% of its mean size), with the right sign in 40 of the 53 changes of 10 kJ/mol or more. On 29, the kelvins at which a measured pressure is reached were off by 8%, 12%, 8% and 12%, in that order of methods, and the pressures by a mean 1.0, 1.6, 1.0 and 1.7 powers of ten. For the 16 metal-organics, hypothetical packings included, log10 of the calculated pressure over the measured one averaged +1.2, +1.9, +0.1 and +2.4, and 9 M(acac)3's entropies of sublimation were 12 to 20% too high, which r²SCAN+rVV10's high enthalpies offset. Hypothetical packings were off by 24% in 25 enthalpies and 15% in 6 temperatures, in rev-vdW-DF2. The worst temperature, ZrBr4's, was off by -44%."], "members": [{"member": "Al(C5H6ClO2)3 in C2/c, COD 2235088", "rev-vdW-DF2": 150.8, "r²SCAN-D4": 135.9, "r²SCAN+rVV10": 156.4, "PBE0-D4": 131.5}, {"member": "Fe(C5H6ClO2)3 in C2/c, COD 2235089", "rev-vdW-DF2": 153.1, "r²SCAN-D4": 140.5, "r²SCAN+rVV10": 161.3, "PBE0-D4": 137.1}, {"member": "Ga(C5H6ClO2)3 in C2/c, hypothetical, packed as its analogue in COD 2235088", "rev-vdW-DF2": 151.3, "r²SCAN-D4": 138.6, "r²SCAN+rVV10": 157.6, "PBE0-D4": 136.4}, {"member": "Ru(C5H6ClO2)3 in C2/c, hypothetical, packed as its analogue in COD 2235089", "rev-vdW-DF2": 150.5, "r²SCAN-D4": 136.7, "r²SCAN+rVV10": 157.8, "PBE0-D4": 134.0}, {"member": "Rh(C5H6ClO2)3 in C2/c, hypothetical, packed as its analogue in COD 2235089", "rev-vdW-DF2": 146.6, "r²SCAN-D4": 132.9, "r²SCAN+rVV10": 153.5, "PBE0-D4": 130.3}, {"member": "In(C5H6ClO2)3 in C2/c, hypothetical, packed as its analogue in COD 2235089", "rev-vdW-DF2": 159.1, "r²SCAN-D4": 142.8, "r²SCAN+rVV10": 164.3, "PBE0-D4": 139.6}, {"member": "Ir(C5H6ClO2)3 in C2/c, hypothetical, packed as its analogue in COD 2235089", "rev-vdW-DF2": 147.8, "r²SCAN-D4": 132.3, "r²SCAN+rVV10": 154.0, "PBE0-D4": 130.0}], "agreement": {"margin": 2.0, "all methods": {"on_each_member's_sign": {"agree": 7, "disagree": 0}, "on_each_pair's_order": {"agree": 14, "disagree": 0, "too_close_to_tell": 7}}, "r²SCAN-D4 against rev-vdW-DF2": {"on_each_member's_sign": {"agree": 7, "disagree": 0}, "on_each_pair's_order": {"agree": 16, "disagree": 0, "too_close_to_tell": 5}, "mean_difference": -14.2, "mean_absolute_difference_as_percent_of_the_mean_size": 9.4, "mean_absolute_difference_in_changes_between_members_as_percent_of_their_mean_size": 36.6}, "r²SCAN+rVV10 against rev-vdW-DF2": {"on_each_member's_sign": {"agree": 7, "disagree": 0}, "on_each_pair's_order": {"agree": 16, "disagree": 0, "too_close_to_tell": 5}, "mean_difference": 6.53, "mean_absolute_difference_as_percent_of_the_mean_size": 4.3, "mean_absolute_difference_in_changes_between_members_as_percent_of_their_mean_size": 26.8}, "PBE0-D4 against rev-vdW-DF2": {"on_each_member's_sign": {"agree": 7, "disagree": 0}, "on_each_pair's_order": {"agree": 14, "disagree": 0, "too_close_to_tell": 7}, "mean_difference": -17.2, "mean_absolute_difference_as_percent_of_the_mean_size": 11.4, "mean_absolute_difference_in_changes_between_members_as_percent_of_their_mean_size": 44.8}}}]}